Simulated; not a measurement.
{"formula": "Fe2Co", "space_group": "P2_1/m", "property": "plasma frequency and Fermi velocity", "method": {"name": "r²SCAN", "program": "The DFT code and BoltzTraP2 26.3.1", "known_error": "In our tests on 28 metals, its plasma frequencies missed the measured ones by 13% in the median and were mostly too high, most of all in the magnets Fe and FeSn, at 1.7 and 2.6 times the measured."}, "notes": ["BoltzTraP2 interpolated the bands from 2144 irreducible k-points. The sums over the Fermi surface are at 300 K, without spin–orbit coupling. The plasma frequency is Drude's, unscreened. All electrons are taken to have one mean free path λ, which isn't calculated. Correlations that make electrons heavier are left out.", "These are the figures of the magnetic order that is given, and can change much with that order.", "The remaining notes are on the crystal's structure and ground state.", "r²SCAN puts the magnetic metals Cr, Fe and Co too low in energy beside many of their compounds, so one that has been made can seem unstable, most of all where that element is among its competing phases.", "r²SCAN can give a metal moments that are too large, or that the real one lacks, and can choose the wrong order."], "caution": "The crystal's structure or ground state is in some doubt; see the notes after the results.", "structure": {"cell": {"a": 2.464, "b": 4.004, "c": 6.965, "beta": 90.25}, "sites": [["Fe", "2e", -0.0076, 0.25, 0.2558], ["Fe", "2e", 0.6605, 0.25, 0.9163], ["Co", "2e", 0.3327, 0.25, 0.5843]], "relaxed_in": "r²SCAN", "starting_structure": "a calculated one from the Alexandria database"}, "values": {"plasma_frequency_eV": 6.5, "rms_fermi_velocity_1e5_m_per_s": 7.17, "resistivity_times_mean_free_path_1e-16_ohm_m2": 9.97, "lowest_plasma_frequency_eV": 6.33, "highest_plasma_frequency_eV": 6.63, "resistivity_times_mean_free_path_along_best_axis_1e-16_ohm_m2": 9.17, "resistivity_times_mean_free_path_along_worst_axis_1e-16_ohm_m2": 11.2, "spin_polarisation_of_current_percent": 70}, "ground_state": {"method": "r²SCAN", "program": "dft", "energy_above_hull_meV_per_atom": 64, "magnetic_order": "ferromagnetic"}, "notes_on_the_results": {"notes": ["The plasma frequency is 6.63 eV at 11° from the normal to the bc plane, 6.53 along b and 6.33 at 11° from c, with a root mean square of 6.50.", "The resistivity times λ is 9.17 × 10⁻¹⁶ Ω m² at 7° from the normal to the bc plane, 9.78 along b and 11.2 at 7° from c, with a harmonic mean of 9.97.", "The mean plasma frequency is 5.99 eV for the majority spin and 2.53 eV for the minority spin, which add in squares. In these sums the two spins have 0.13 and 0.23 states per eV and atom, with root-mean-square velocities of 11.0 and 3.48 × 10⁵ m/s. With one relaxation time, the current's spin polarisation is 70%, in favour of the majority spin.", "The remaining notes are on the crystal's structure and ground state.", "Another structure of this formula, one from Alexandria in space group Cmmm, lies 62 meV per atom below the crystal."]}, "run_times": {"this_property": ["r²SCAN single point with band energies, 9 runs (6 atoms, 1,260 k-points, spin-polarised): from 11 s (bands at 536 k-points) to 84 s (bands at 320 k-points) on 16 vCPUs, summing to 4.9 min.", "BoltzTraP2, band interpolation and Boltzmann transport, 3 runs (6 atoms): from 35 s (11 bands, 297 irreducible k-points) to 57 s (12 bands, 2,144 irreducible k-points) on 4 vCPUs (AMD EPYC), summing to 2.2 min.", "Together these used 87 vCPU-minutes."]}}